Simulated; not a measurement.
{"formula": "Rb2Sc2ZrTe6", "space_group": "C2/m", "property": "band gap", "method": {"name": "HSE06, without phonons or spin–orbit coupling, but for the values that name the coupling", "program": "dft", "known_error": "In our tests on 150 semiconductors to which it gave 1 to 4 eV, HSE06 missed the measured gap by 0.3 eV on average, and was up to about 1 eV too narrow in ionic ones."}, "notes": ["The change that spin–orbit coupling makes to the gap is from HSE06 made self-consistent with it.", "In our tests on 16 gaps under 4 eV, HSE06 with the coupling was 0.2 eV narrower than measured on average, and it can be 1 eV narrower in an ionic crystal.", "Coordinates of k are in the reciprocal axes of the conventional cell."], "structure": {"cell": {"a": 7.237, "b": 12.542, "c": 8.975, "beta": 105.73}, "sites": [["Rb", "4g", 0, 0.1665, 0], ["Sc", "4h", 0, 0.3319, 0.5], ["Zr", "2c", 0, 0, 0.5], ["Te", "4i", 0.2705, 0, 0.3084], ["Te", "8j", 0.2326, 0.1642, 0.6929]], "relaxed_in": "r²SCAN+rVV10", "starting_structure": "a calculated one from the Alexandria database"}, "values": {"band_gap_eV": 1.02, "gap_type": "indirect", "valence_top_at": "Γ", "conduction_bottom_at": "zone-boundary point k = (0, 1, 0)", "least_direct_gap_eV": 1.52, "least_direct_gap_at": "Γ", "band_gap_with_spin_orbit_eV": 0.68, "least_direct_gap_with_spin_orbit_eV": 1.17}, "ground_state": {"method": "r²SCAN+rVV10", "program": "dft", "energy_above_hull_meV_per_atom": 1, "band_gap_eV": 0.65, "band_gap_with_spin_orbit_eV": 0.35, "magnetic_order": "none"}, "run_times": {"this_property": ["HSE06 single point with band energies (11 atoms, 45 k-points, bands at 7 k-points): 24 s on 16 vCPUs (AMD EPYC).", "HSE06 single point (11 atoms, 12 k-points): 7 s on 16 vCPUs (AMD EPYC).", "HSE06+SOC single point (11 atoms, 12 k-points): 44 s on 16 vCPUs (AMD EPYC).", "Together these used 20 vCPU-minutes."]}}